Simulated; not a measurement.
{"reaction": "Zr(hmds)(OMe)3 → Zr(OMe)3 + hmds", "what": "Loss of hmds from (bis(trimethylsilyl)amido)trimethoxozirconium as a radical, in the gas", "ligands": {"hmds": "bis(trimethylsilyl)amido", "OMe": "methoxo"}, "about": "Each species is calculated as one uncharged molecule in vacuum, in its lowest form found, whatever its form in a real solid, liquid or vapour. Molecules are chosen to fill series, and some have never been made.", "series": ["Loss of hmds from M(hmds)(OMe)3 as a radical, in the gas", "Loss of X from Zr(OMe)3X as a radical, in the gas", "Loss of hmds from Zr(hmds)Z3 as a radical, in the gas"], "method": {"program": "The DFT code, in Gaussian basis sets, with all electrons and scalar relativity (X2C).", "structures": "Shapes, conformers and spins were searched with the learned potential OrbMol-v2. The lowest few of each spin were then relaxed in PBE0-D3(BJ), which also gave the harmonic vibrations. That used x2c-TZVPPall on C and H, and the energies' basis on other atoms.", "energies": "Single points on those structures, each with a search for lower electronic states, in x2c-TZVPPall (quadruple zeta from K on) with added diffuse functions, and with no counterpoise correction. Open shells are unrestricted, and so is a singlet where that lowers it. Each species has the spin that is lowest in ωB97M-V, which is the main method. ωB97M(2) is a double hybrid. Its second-order term can fail badly for a partly filled d shell, above all in the first row.", "CCSD(T)": "On restricted Hartree–Fock orbitals, in x2c-TZVPPall, plus MP2's change on going to x2c-QZVPPall with added diffuse functions. Hf to Hg instead have cc-pwCVTZ-PP and cc-pwCVQZ-PP, with core potentials. The valence is correlated, with any shells just under it, and the rest is frozen. It isn't extrapolated to a complete basis.", "thermal_terms": "An ideal gas at 1 bar, of rigid rotors with PBE0-D3(BJ)'s unscaled harmonic vibrations. The entropy of modes under about 100 cm⁻¹ is damped by Grimme's formula. Only one conformer counts, so entropies and free energies of floppy molecules are rough. All the methods share these terms, and the spin–orbit shift.", "charges_and_bond_orders": "Intrinsic charges and spin populations come from the DFT code's own form of intrinsic atomic orbitals, and bond orders are Wiberg–Mayer indices in similar orbitals.", "spin_orbit_coupling": "Its shift is that of self-consistent two-component PBE0, in a triple-zeta basis with spin–orbit core potentials on heavy atoms. A light degenerate radical has its first-order lowering instead, and a free F, Cl or Br atom has its hydride's shift plus that lowering (an atom's from the DFT code's built-in PBE atom)."}, "check_against_measurements": "This reaction counts as unchecked, as the check had too few cases like it. On 30 measured transition metals' bond enthalpies (nearly all to F, Cl or methyl, and none of them to Zr or Hf), ωB97M-V is off by a mean of 18 kJ/mol (4.8%), and passes the marks that were set beforehand.", "check_of_the_search": "Of 139 random reactions that were searched again, with 2.5 times the effort and other random starts, 0 of 263 species and 2 of 32 saddles came out over 4 kJ/mol lower. The largest fall in a barrier was 41 kJ/mol (13%). The reaction enthalpies moved by a mean of 0.1 kJ/mol (0.04%). That leaves out 1 whose repeat hadn't ended.", "products_less_reactants": {"enthalpy_at_298_K_kJ_per_mol": {"ωB97M-V": 450.2, "PBE0-D3(BJ)": 434.6, "r²SCAN-D4": 422.0, "ωB97M(2)": 452.1, "CCSD(T)": 456.9}, "agreement": "The 5 values agree on its sign. They span 35 kJ/mol, or 8% of ωB97M-V's.", "its_parts_kJ_per_mol": {"ωB97M-V electronic energy": 458.0, "spin–orbit shift": 0.0, "PBE0-D3(BJ) zero-point energy": -9.0, "heating to 298 K": 1.2}, "PBE0-D3(BJ)_entropy_at_298_K_J_per_mol_K": 218, "ωB97M-V_Gibbs_energy_at_1_bar_kJ_per_mol": {"298 K": 385, "500 K": 339, "700 K": 293}, "D3(BJ)_dispersion's_part_of_PBE0's_value_kJ_per_mol": 38.3}, "the_broken_bond_in_PBE0-D3(BJ)": {"ligand": "hmds", "distances_Å": {"Zr–N": 2.081}, "bond_order": 0.83, "relaxed_force_constant_N_per_m": 237, "ligand's_intrinsic_charge_e": -0.43, "ligand's_Bader_charge_e": -0.63, "electronic_energy_to_part_the_unrelaxed_fragments_kJ_per_mol": 482, "their_relaxation_afterwards_kJ_per_mol": {"the rest": -27, "the ligand": -12}}, "ceilings_on_the_rate": {"method": "A rough ceiling, as no path was searched: the equilibrium constant, times the rate at which the two products would rejoin if every collision of hard spheres 5 Å across did so, and at most kT/h. A barrier to rejoining, a change of spin or the need to line up makes the real rate lower, perhaps by powers of ten. It's the forward rate alone, in the high-pressure limit, so a small molecule at a reactor's pressure can be far slower, and a surface far faster. The rates aren't checked against measurements, and an error of 10 kJ/mol changes one 8-fold at 300 °C. The methods share their entropies, whose error can be tenfold too, and isn't in the spread.", "200 °C": {"log10_of_the_rate_per_s": {"ωB97M-V": -28.5, "PBE0-D3(BJ)": -26.8, "r²SCAN-D4": -25.4, "ωB97M(2)": -28.7, "CCSD(T)": -29.2}, "spread_across_methods_in_powers_of_ten": 3.9, "in_ωB97M-V": {"set_by": "the products' parting", "ΔH_kJ_per_mol": 448, "log10_of_the_prefactor_of_exp(−ΔH/RT)_per_s": 21.0}}, "300 °C": {"log10_of_the_rate_per_s": {"ωB97M-V": -19.8, "PBE0-D3(BJ)": -18.4, "r²SCAN-D4": -17.2, "ωB97M(2)": -20.0, "CCSD(T)": -20.4}, "spread_across_methods_in_powers_of_ten": 3.2, "in_ωB97M-V": {"set_by": "the products' parting", "ΔH_kJ_per_mol": 447, "log10_of_the_prefactor_of_exp(−ΔH/RT)_per_s": 20.9}}, "400 °C": {"log10_of_the_rate_per_s": {"ωB97M-V": -13.7, "PBE0-D3(BJ)": -12.5, "r²SCAN-D4": -11.5, "ωB97M(2)": -13.8, "CCSD(T)": -14.2}, "spread_across_methods_in_powers_of_ten": 2.7, "in_ωB97M-V": {"set_by": "the products' parting", "ΔH_kJ_per_mol": 446, "log10_of_the_prefactor_of_exp(−ΔH/RT)_per_s": 20.9}}}, "species": [{"species": "Zr(hmds)(OMe)3", "name": "(bis(trimethylsilyl)amido)trimethoxozirconium", "formula": "C9H27NO3Si2Zr", "spin": "singlet", "starts_relaxed": {"by the learned potential": 48, "by DFT, until clearly higher": 2}, "in_PBE0-D3(BJ)": {"bonds_to_the_centre": [{"ligand": "hmds", "count": 1, "distances_Å": {"Zr–N": 2.081}, "bond_order": 0.83, "relaxed_force_constant_N_per_m": 237, "ligand's_intrinsic_charge_e": -0.43}, {"ligand": "OMe", "count": 3, "distances_Å": {"Zr–O": 1.918}, "bond_order": 1.0, "relaxed_force_constant_N_per_m": 383, "ligand's_intrinsic_charge_e": -0.36}], "angles_degrees": {"N–Zr–O": [106, 109, 111], "O–Zr–O": [109, 110, 112]}, "centre's_charge_e": {"intrinsic": 1.57, "Bader": 2.6}, "dipole_moment_D": 1.21, "highest_filled_level_eV": -6.71, "orbital_gap_eV": 6.37, "zero_point_energy_kJ_per_mol": 926.0, "entropy_at_298_K_J_per_mol_K": 782, "strongest_harmonic_infrared_bands_[cm⁻¹,km/mol]": [[521, 205], [886, 462], [972, 484], [1211, 1301], [3002, 342]], "atoms_Å": "Zr 0.000 0.000 0.000; C 0.236 -2.439 -2.123; Si -1.194 -2.825 -0.958; C -0.930 -4.592 -0.393; C -2.780 -2.705 -1.952; N -1.184 -1.677 0.340; Si -2.261 -1.723 1.705; C -3.224 -3.330 1.838; C -1.282 -1.546 3.293; C -3.512 -0.332 1.572; H 0.225 -1.425 -2.532; H 1.204 -2.607 -1.648; H 0.166 -3.120 -2.976; H -0.708 -5.225 -1.256; H -1.805 -5.007 0.107; H -0.084 -4.655 0.296; H -3.659 -2.906 -1.337; H -2.784 -3.415 -2.782; H -2.887 -1.699 -2.365; H -3.783 -3.570 0.933; H -3.946 -3.230 2.653; H -2.575 -4.174 2.074; H -0.705 -0.620 3.311; H -1.945 -1.549 4.162; H -0.583 -2.379 3.403; H -4.191 -0.326 2.429; H -4.115 -0.447 0.668; H -3.021 0.642 1.525; C -0.560 2.184 2.408; O -0.356 1.199 1.454; H 0.385 2.473 2.879; H -1.234 1.821 3.191; H -1.009 3.076 1.958; C -0.989 1.306 -2.872; O -0.556 0.831 -1.645; H -0.931 0.522 -3.637; H -2.028 1.645 -2.813; H -0.373 2.148 -3.203; C 3.197 -0.818 -0.183; O 1.871 -0.455 -0.023; H 3.340 -1.377 -1.115; H 3.529 -1.450 0.647; H 3.842 0.066 -0.217"}}, {"species": "Zr(OMe)3", "name": "trimethoxozirconium", "formula": "C3H9O3Zr", "spin": "doublet", "⟨S²⟩_in_ωB97M-V": 0.751, "starts_relaxed": {"by the learned potential": 32, "by DFT, until clearly higher": 1}, "in_PBE0-D3(BJ)": {"bonds_to_the_centre": [{"ligand": "OMe", "count": 3, "distances_Å": {"Zr–O": 1.922}, "bond_order": 0.99, "relaxed_force_constant_N_per_m": 376, "ligand's_intrinsic_charge_e": -0.39}], "angles_degrees": {"O–Zr–O": [120]}, "centre's_charge_e": {"intrinsic": 1.18, "Bader": 2.04}, "centre's_intrinsic_spin_population": 1.05, "dipole_moment_D": 0.02, "highest_filled_level_eV": -4.37, "orbital_gap_eV": 3.2, "zero_point_energy_kJ_per_mol": 324.6, "entropy_at_298_K_J_per_mol_K": 470, "strongest_harmonic_infrared_bands_[cm⁻¹,km/mol]": [[526, 232], [1181, 38], [1207, 1422], [3007, 354], [3076, 207]], "atoms_Å": "Zr 0.000 0.000 0.000; C -3.122 -0.926 0.592; O -1.811 -0.550 0.332; H -3.511 -0.404 1.472; H -3.182 -2.003 0.779; H -3.768 -0.691 -0.260; C 1.461 -0.836 -2.849; O 0.862 -0.477 -1.650; H 1.580 0.039 -3.496; H 0.855 -1.576 -3.383; H 2.452 -1.267 -2.674; C 1.647 1.797 2.238; O 0.945 1.039 1.312; H 1.871 1.204 3.130; H 1.061 2.669 2.547; H 2.593 2.152 1.817"}}, {"species": "hmds", "name": "bis(trimethylsilyl)aminyl radical", "formula": "C6H18NSi2", "smiles": "C[Si](C)(C)[N][Si](C)(C)C", "spin": "doublet", "⟨S²⟩_in_ωB97M-V": 0.754}], "run_times": ["search over shapes, conformers and spins, with the learned potential OrbMol-v2, 3 runs (16 to 43 atoms): 36 to 640 s each on 4 vCPUs (AMD EPYC, Intel Xeon).", "PBE0-D3(BJ) relaxations and vibrations, in the DFT code (43 atoms): 1,239 s on 16 vCPUs (Intel Xeon).", "single points in four functionals, with PBE0's charges and bond orders, in the DFT code (43 atoms): 411 s on 16 vCPUs (AMD EPYC).", "PBE0-D3(BJ) relaxations and vibrations, in the DFT code, 2 runs (16 to 27 atoms): 251 to 295 s each on 8 vCPUs (AMD EPYC).", "single points in four functionals, with PBE0's charges and bond orders, in the DFT code, 2 runs (16 to 27 atoms): 196 to 218 s each on 8 vCPUs (AMD EPYC).", "PBE0 single points without and with spin–orbit coupling, in the DFT code (43 atoms): 48 s on 16 vCPUs (AMD EPYC).", "CCSD(T) in a triple-zeta basis, and MP2 in a quadruple-zeta one, in the DFT code, 2 runs (27 to 43 atoms): 80 to 210 s each on one H200.", "PBE0 single points without and with spin–orbit coupling, in the DFT code (16 atoms): 193 s on 4 vCPUs (AMD EPYC).", "CCSD(T) in a triple-zeta basis, and MP2 in a quadruple-zeta one, in the DFT code, in which at least one calculation stopped for want of memory (16 atoms): 143 s on 16 vCPUs (AMD EPYC).", "CCSD(T) in a triple-zeta basis, and MP2 in a quadruple-zeta one, in the DFT code (16 atoms): 980 s on 32 vCPUs (AMD EPYC).", "PBE0 single points without and with spin–orbit coupling, in the DFT code (27 atoms): 136 s on 8 vCPUs (AMD EPYC).", "PBE0-D3(BJ) single points of the two unrelaxed fragments, in the DFT code (16 atoms): 17 s on 16 vCPUs (AMD EPYC)."]}